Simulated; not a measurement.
{"property": "how strain changes a point defect's energies", "host": "B20 CoSi", "formula": "CoSi", "defect": "Sn on a site of Si", "symbol": "Sn_Si", "method": "Plane-wave PAW DFT, in a supercell of 128 sites with 4×4×4 k-points, Methfessel–Paxton smearing of 0.2 eV and the defect's own symmetry, at 0 K and without vibrations, dispersion or spin–orbit coupling. It started on that site and was rattled and relaxed, and no other site was searched. PBEsol relaxed the atoms to 0.005 eV/Å without strain, and to 0.01 at each strain of the series. r²SCAN and RPBE each moved the atoms again, without strain. Each method has its own lattice and elastic constants, and its cutoff's middle is 390 eV in PBEsol, 570 eV in r²SCAN and 390 eV in RPBE. Each relaxed cell was searched for lower electronic states of that symmetry. A strained one starts from the unstrained structure and magnetic order, so another form may come lower under strain. Dipoles come from the stress less the perfect supercell's, averaged over the defect's own symmetry.", "known_error": "On about 4×4×4 k-points the main method (PBEsol, or RPBE in Fe, Co and Ni) missed 63 measured volumes of solutes and vacancies in elemental metals by just over 25% of their mean size on average, with every clear sign right, which narrowly fails a mark that was set beforehand. It was worst in iron and for both vacancies that were checked, whose contractions came out about twice the measured ones. No compound was checked. The series' departures from straight lines depend on the k-mesh, and are unsure.", "definitions": "Strain and stress are positive in tension. The conventional cell's a lies along x and its b in the plane of x and y, and tensors are listed as xx, yy, zz, yz, xz and xy. The elastic dipole is minus the formation energy's slope in the strain, with the atoms' chemical potentials fixed. The relaxation volume is that energy's slope in the pressure, where 1 Å³ is 6.24 meV/GPa. It's the crystal's change of volume at a fixed number of sites. An atom's listed neighbours are only its nearest, and may leave out bonds that are over about a tenth longer. Under biaxial strain the crystal is a film on the named plane with a free face, and under uniaxial stress a bar along the named direction with free sides, both by linear elasticity.", "notes": [], "host_crystal": {"space_group": "P2_13", "a_b_c_Å": {"PBEsol": [4.385, 4.385, 4.385], "r²SCAN": [4.382, 4.382, 4.382], "RPBE": [4.458, 4.458, 4.458]}, "volume_per_atom_Å3": {"PBEsol": 10.54, "r²SCAN": 10.52, "RPBE": 11.08}, "bulk_modulus_GPa": {"PBEsol": 241, "r²SCAN": 246, "RPBE": 208}, "elastic_constants_in_PBEsol_GPa": {"C11": 406, "C12": 159, "C44": 131}}, "structure_in_PBEsol": {"point_group_within_0.04_Å": "3", "in_words": "One Sn has 7 Co at 2.42 to 2.50 Å, and lies on a site of Si, which in the perfect crystal has 7 neighbours at a mean 2.35 Å.", "nearest_atoms_Å": ["Sn 0.00 0.00 0.00", "Co 1.40 1.40 1.40", "Co -2.25 0.05 -0.92", "Co 0.05 -0.92 -2.25", "Co -0.92 -2.25 0.05", "Co -0.90 2.33 0.06", "Co 0.06 -0.90 2.33", "Co 2.33 0.06 -0.90"]}, "Bader_charges_and_volumes_in_PBEsol": "Sn +0.51 e and 13.4 Å³; the perfect host's Co -0.54 e and 11.1 Å³; the perfect host's Si +0.54 e and 10.0 Å³", "elastic_dipole_eV": {"PBEsol": [14.4, 14.4, 14.4, 1.5, 1.5, 1.5], "r²SCAN": [15.2, 15.2, 15.2, 1.6, 1.6, 1.6], "RPBE": [13.8, 13.8, 13.8, 1.5, 1.5, 1.5]}, "relaxation_volume_Å3": {"PBEsol": 9.5, "r²SCAN": 9.9, "RPBE": 10.7}, "slopes_of_the_formation_energy": {"meV_per_%_of_biaxial_strain": {"(0 0 1)": {"PBEsol": -175, "r²SCAN": -187, "RPBE": -167}}, "meV_per_%_of_strain_under_uniaxial_stress": {"[1 0 0]": {"PBEsol": -63, "r²SCAN": -68, "RPBE": -60}}}, "agreement_of_the_methods": "Each of the defect's volumes and slopes has 3 methods. Of the 3 that aren't close to zero, they agree on every sign, and their range is a median 11% of the largest size.", "series_in_PBEsol": {"hydrostatic_pressure": {"volume_change_%": [-1.5, 0.0, 1.5], "pressure_GPa": [3.76, 0.0, -3.48], "defect": {"change_in_formation_energy_meV": [220, 0, -212], "mean_distance_from_Sn_to_its_7_nearest_Co_Å": [2.446, 2.46, 2.474]}}, "biaxial_strain_on_(0 0 1)": {"strain_%": [-2.0, -1.0, 0.0, 1.0, 2.0], "stress_GPa": [-9.63, -4.6, 0.0, 4.21, 8.05], "volume_change_per_unit_strain": 1.22, "defect": {"change_in_formation_energy_meV": [375, 181, 0, -170, -329], "mean_distance_from_Sn_to_its_7_nearest_Co_Å": [2.438, 2.449, 2.46, 2.471, 2.483]}}, "uniaxial_stress_along_[1 0 0]": {"strain_%": [-1.0, 0.0, 1.0], "stress_GPa": [-3.31, 0.0, 3.02], "volume_change_per_unit_strain": 0.44, "defect": {"change_in_formation_energy_meV": [65, 0, -61], "mean_distance_from_Sn_to_its_7_nearest_Co_Å": [2.456, 2.46, 2.464]}}}, "run_times": ["PBEsol relaxation, in the DFT code (128 atoms): 51 s on 32 vCPUs (Intel Xeon).", "PBEsol relaxation and search for lower states of the perfect supercell, in the DFT code (128 atoms): 75 s on 32 vCPUs (AMD EPYC).", "PBEsol relaxation and search for lower states, in the DFT code (128 atoms): 276 s on 32 vCPUs (Intel Xeon).", "PBEsol relaxations and searches for lower states under strain of the perfect supercell, in the DFT code, 3 runs (128 atoms): 165 to 366 s each on 32 vCPUs (AMD EPYC).", "PBEsol relaxations and searches for lower states under strain, in the DFT code, 3 runs (128 atoms): 403 to 1,225 s each on 32 vCPUs (AMD EPYC).", "r²SCAN relaxation and search for lower states of the perfect supercell, in the DFT code (128 atoms): 139 s on 32 vCPUs (AMD EPYC).", "r²SCAN relaxation and search for lower states, in the DFT code (128 atoms): 761 s on 32 vCPUs (Intel Xeon).", "RPBE relaxation and search for lower states of the perfect supercell, in the DFT code (128 atoms): 73 s on 32 vCPUs (AMD EPYC).", "RPBE relaxation and search for lower states, in the DFT code (128 atoms): 404 s on 32 vCPUs (AMD EPYC)."]}